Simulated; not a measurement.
{"formula": "ZnSnN2", "space_group": "I-42d", "property": "point defect", "of": {"defect": "interstitial Sn"}, "method": {"name": "HSE06 supercell at one k-point, with the atoms held where r²SCAN left them after a search in PBEsol, and corrected for its size", "program": "VASP 6.6.1, with our DFT code for the band gap and the permittivities, and pydefect 0.10.1 for the correction", "known_error": "This sort of defect wasn't checked systematically, but donors' levels deeper than 0.1 eV were 0.3 eV from measured ones on average, and anion vacancies' 0.5 eV."}, "notes": ["Charges from +4 to 0 were calculated, in a supercell of 64 atoms whose images lie 9.5 Å apart. There, at one mean-value k-point, away from Γ, VASP relaxed 20 defect structures with PBEsol, and then, with r²SCAN, the best at each charge that the defect held. A relaxation stops, often at its first step in the second functional, once it is predicted to gain under 4 meV more in the first or 8 meV in the second, and that gain is counted. One that runs out of steps may have up to 50 meV left. The size correction (after Kumagai and Oba) uses a static permittivity of 12.5 to 12.8 by axis, from our DFT code's perturbation theory with r²SCAN. That functional gives this crystal a direct gap of only 0.39 eV, so the permittivity is a rough one, from a coarse k-mesh that avoids the points of high symmetry.", "A shallow level's depth isn't the hybrid's own, since the model takes its mass and permittivity from the study in r²SCAN."], "caution": "Some of these results are doubtful; see the notes after them.", "values": {"host_band_gap_eV": 1.17, "stable_charges": [4, 3, 2, 1, 0], "further_charges_may_be_stable": true, "transition_levels": [{"charges": "+4/+3", "above_valence_band_eV": 1.05, "below_conduction_band_eV": 0.12, "kind": "shallow donor"}, {"charges": "+3/+2", "above_valence_band_eV": 1.11, "below_conduction_band_eV": 0.07, "kind": "shallow donor"}, {"charges": "+2/+1", "above_valence_band_eV": 1.14, "below_conduction_band_eV": 0.03, "kind": "shallow donor"}, {"charges": "+1/0", "above_valence_band_eV": 1.17, "below_conduction_band_eV": 0.0, "kind": "shallow donor"}]}, "structure": {"cell": {"a": 4.745, "c": 9.575}, "sites": [["Zn", "4a", 0, 0, 0], ["Sn", "4b", 0, 0, 0.5], ["N", "8d", 0.2468, 0.25, 0.125]], "relaxed_in": "r²SCAN", "starting_structure": "a calculated one from the Open Quantum Materials Database"}, "ground_state": {"method": "r²SCAN", "program": "our DFT code", "energy_above_hull_meV_per_atom": 8, "magnetic_order": "none"}, "notes_on_the_results": {"notes": ["VASP then ran HSE06 on two of the defect's structures and on the perfect cell, with the atoms held. Those are the states that were stable in r²SCAN or might become so, and the hybrid hasn't tested any other charge. The valence-band top is the perfect cell's highest level, moved by r²SCAN's step from its k-point to the true top, and the gap of 1.2 eV is HSE06's by our DFT code. These values leave out spin–orbit coupling, which hardly changes the ground state's gap.", "As the Fermi level rises through the gap, the defect's charge goes from +4 to +3, then +2, then +1, then 0. (+4/+3) is shallow: no deeper state of its electron was found, and a hydrogen-like model with a calculated band mass of 0.087 free-electron masses binds it by roughly 0.12 eV. (+3/+2) is shallow: no deeper state of its electron was found, and a hydrogen-like model with a calculated band mass of 0.087 free-electron masses binds it by roughly 0.067 eV. (+2/+1) is shallow: no deeper state of its electron was found, and a hydrogen-like model with a calculated band mass of 0.087 free-electron masses binds it by roughly 0.03 eV. (+1/0) is shallow: no deeper state of its electron was found, and a hydrogen-like model with a calculated band mass of 0.087 free-electron masses binds it by under 0.01 eV. No negative state was found to be stable in the gap.", "Counting from the valence-band top, the study from r²SCAN's energies, in the same gap, has (+4/+3) shallow, about 0.12 eV from the conduction-band bottom by a hydrogen-like model; (+3/+2) shallow, about 0.067 eV from the conduction-band bottom by a hydrogen-like model; (+2/+1) shallow, about 0.03 eV from the conduction-band bottom by a hydrogen-like model; (+1/0) shallow, under 0.01 eV from the conduction-band bottom by a hydrogen-like model.", "At a charge of +4, it has 4 N at 2.02 to 2.14 Å, and one Zn atom has moved 2.4 Å away from it.", "No run was made at a negative charge, since the search stops where PBEsol shows no level of the defect's own for more electrons, so such a state isn't ruled out.", "Only its likeliest places were calculated, so a lower one may have been missed. At a charge of +4 it has pushed one Zn so far that it may have taken that atom's site, and left that atom as the interstitial. The two may then cost less apart. Only the nearest neighbours are listed, so longer bonds may be left out.", "The remaining notes are on the crystal's structure and ground state.", "The crystal lies 8 meV per atom above another structure of this formula, one from the Materials Project in space group Pna2_1.", "In r²SCAN, a gap as narrow as this crystal's is often half the real one, or less."]}, "run_times": {"this_property": ["Our DFT code, r²SCAN single point (8 atoms, 75 k-points): 5 s on 4 vCPUs (AMD EPYC).", "Our DFT code, HSE06 single point (8 atoms, 147 k-points): 7.5 min on 16 vCPUs (AMD EPYC).", "Our DFT code, r²SCAN single point with band energies (8 atoms, 6×6×6 k-mesh, bands at 4 k-points): 9 s on 4 vCPUs (AMD EPYC).", "Our DFT code, r²SCAN DFPT permittivity and Born charges with their ground state (8 atoms, 75 k-points): 3.1 min on 4 vCPUs (AMD EPYC).", "Our DFT code, r²SCAN DFPT Γ-point phonons with their ground state (8 atoms, 75 k-points): 10 min on 4 vCPUs (AMD EPYC).", "pydefect, finite-size charge corrections, 21 runs: 2 to 3 s each on 4 vCPUs, summing to 50 s.", "Its runs, timed or not, include those on the perfect crystal, and the semilocal search for the defect's structures."]}}